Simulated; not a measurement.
{"formula": "MoTe2", "space_group": "P-6m2", "property": "Seebeck coefficient against doping and temperature", "of": {"carriers": "holes"}, "method": {"name": "Boltzmann equation at a constant relaxation time, on HSE06's bands with spin–orbit coupling, as our own script fitted them to its levels and r²SCAN's", "program": "The DFT code and BoltzTraP2 26.3.1", "known_error": "In our tests on 16 doped crystals with gaps under 1 eV in r²SCAN, it missed 66 measured coefficients by 20 μV/K in the median, and nine in ten by under 70. Our checks add no k-points between the lines that a note describes, so a value can occasionally be off by several times what they show, above all where many bands cross near an edge, as in a supercell."}, "notes": ["Each mass is that of one parabolic band with as many holes and the same conductivity or Seebeck coefficient. Those are of the holes alone, and count the undoped crystal's own among them.", "While one sign of carrier conducts, the coefficient depends on how the relaxation time changes with energy, and not on its length. The second set of values has scattering in proportion to the density of states, which in doped crystals missed measurements by more, nearly always falling short, and sometimes had the wrong sign.", "Doping only moves the Fermi level in the static crystal's bands, which is crude at 10²¹ per cm³. Phonon drag and polarons are left out, and whether the crystal can be so doped or so heated isn't calculated.", "The remaining notes are on the crystal's structure and ground state.", "Without spin–orbit coupling, a narrow gap in r²SCAN+rVV10 of a compound of Sb, Te, Hg or Tl can be too wide as well as too narrow."], "caution": "Some of these results are doubtful; see the notes after them.", "values": {"net_doping_per_cm3": [1e+18, 1e+19, 1e+20, 1e+21], "seebeck_coefficient_microvolt_per_K": {"300 K": [507, 316, 165, 48], "600 K": [637, 440, 252, 101], "900 K": [606, 508, 315, 149]}, "seebeck_coefficient_with_scattering_by_density_of_states_microvolt_per_K": {"300 K": [420, 223, 60, 10], "600 K": [531, 334, 153, 35], "900 K": [566, 405, 215, 65]}, "seebeck_coefficient_by_axis_microvolt_per_K": {"a": {"300 K": [507, 315, 164, 46], "600 K": [635, 438, 250, 99], "900 K": [625, 506, 313, 148]}, "c": {"300 K": [null, null, null, null], "600 K": [null, null, null, null], "900 K": [null, null, null, null]}}, "conductivity_over_relaxation_time_1e18_per_ohm_m_s": {"300 K": [0.031, 0.3, 2.7, 20], "600 K": [0.025, 0.24, 2.3, 18], "900 K": [0.023, 0.21, 2.0, 17]}, "conductivity_over_relaxation_time_by_axis_1e18_per_ohm_m_s": {"a": {"300 K": [0.046, 0.45, 4.0, 28], "600 K": [0.036, 0.36, 3.4, 26], "900 K": [0.033, 0.3, 2.9, 24]}, "c": {"300 K": [null, null, null, null], "600 K": [null, null, null, null], "900 K": [null, null, null, null]}}, "undoped_seebeck_coefficient_microvolt_per_K": {"600 K": -248, "900 K": -165}, "undoped_seebeck_coefficient_with_scattering_by_density_of_states_microvolt_per_K": {"600 K": 384, "900 K": 208}, "undoped_seebeck_coefficient_by_axis_microvolt_per_K": {"a": {"600 K": -92, "900 K": -51}, "c": {"600 K": null, "900 K": null}}, "undoped_conductivity_over_relaxation_time_1e18_per_ohm_m_s": {"600 K": 0.00013, "900 K": 0.011}, "undoped_conductivity_over_relaxation_time_by_axis_1e18_per_ohm_m_s": {"a": {"600 K": 0.00017, "900 K": 0.013}, "c": {"600 K": null, "900 K": null}}, "undoped_carriers_of_each_sign_per_cm3": {"600 K": 2200000000000000.0, "900 K": 2.2e+17}, "fermi_level_below_the_valence_band_top_eV": {"300 K": [-0.09, -0.02, 0.06, 0.21], "600 K": [-0.24, -0.12, 0.01, 0.19], "900 K": [-0.43, -0.25, -0.07, 0.16]}, "conductivity_mass_in_electron_masses": {"300 K": [0.92, 0.94, 1.0, 1.4], "600 K": [1.1, 1.2, 1.2, 1.5], "900 K": [1.4, 1.4, 1.4, 1.7]}, "seebeck_mass_in_electron_masses": {"300 K": [1.1, 1.2, 1.5, 1.6], "600 K": [1.5, 1.5, 1.6, 1.8], "900 K": [1.7, 1.7, 1.8, 2.0]}, "highest_power_factor_over_relaxation_time_1e10_W_per_m_K2_s": {"300 K": 8.1, "600 K": 20, "900 K": 37}, "doping_at_that_power_factor_per_cm3": {"300 K": 2e+20, "600 K": 5e+20, "900 K": 1e+21}, "seebeck_coefficient_at_that_power_factor_microvolt_per_K": {"300 K": 128, "600 K": 143, "900 K": 149}, "gap_of_these_bands_eV": 1.17}, "structure": {"cell": {"a": 3.547, "c": 28.715}, "sites": [["Mo", "1a", 0, 0, 0], ["Mo", "1d", "1/3", "2/3", 0.5], ["Mo", "2g", 0, 0, 0.2523], ["Te", "2g", 0, 0, 0.4376], ["Te", "2h", "1/3", "2/3", 0.0624], ["Te", "2i", "2/3", "1/3", 0.1899], ["Te", "2i", "2/3", "1/3", 0.3147]], "relaxed_in": "r²SCAN+rVV10", "starting_structure": "a calculated one from the Open Quantum Materials Database"}, "ground_state": {"method": "r²SCAN+rVV10", "program": "dft", "energy_above_hull_meV_per_atom": 8, "magnetic_order": "none"}, "notes_on_the_results": {"notes": ["The bands are r²SCAN's, corrected by a fit to HSE06's own levels at 35 k-points. Near the edges the fit misses a point that is left out of it by about 6 meV, on average.", "The bands have a gap of 1.17 eV, against a gap of 0.95 eV in r²SCAN with spin–orbit coupling.", "The sums count the calculated bands' states within 1.2 eV of the band edges, with BoltzTraP2's limit on the Fermi function's argument (fd._FD_XMAX) set to 60. For the second set, our script finds the mean squared velocity at each energy in bins of 0.005 meV, on up to eight randomly shifted k-meshes.", "BoltzTraP2 interpolated the bands from 414 k-points that symmetry leaves distinct, and misses further points near the edges by about 3 meV. The crystal's lattice planes lie up to 28.7 Å apart, so each k-point near a band edge was put on a line of 16 across the zone, at right angles to those planes. As a check, the sums were repeated with lines of half as many, and with a Fourier series that is smoother from one line to the next, each time with other random shifts. That changes the given tables of Seebeck coefficients and conductivities by 5% or less, with a coefficient's size taken as at least 86 μV/K and at most 500. Any that it changes by over 5%, or doesn't give, is null, as is an axis's coefficient wherever its conductivity is. So is any mass or power factor that rests on one, or itself changes by over 10%, or whose best doping isn't settled. The values along an axis are null wherever it conducts under 2% as well as the best, since the fit's errors of a few meV can exceed the bands' own dispersion along it.", "The undoped crystal's own electrons and holes change the coefficient by 10 μV/K or more up to 10¹⁸ per cm³ at 900 K, and the second set's often at heavier doping and lower temperature too. Those values hang on the gap, and on giving electrons and holes the same relaxation time.", "The undoped values hang on the gap, and the coefficient above all on the assumption that electrons and holes have the same relaxation time. At 600 and 900 K the two sets disagree even in its sign, so the bands alone don't settle it. At 600 K they hold only for a perfect crystal, since a real one's defects can outnumber so few carriers. At 300 K so few carriers cross the gap that they aren't given.", "The values without an axis are for grains of all orientations side by side. It can conduct under 5% as well along c as it does at best, so the coefficient there is of little use, and a few carriers of the other sign can set it.", "The highest power factor is sought among the dopings of 10¹⁷ to 10²¹ per cm³ that give the coefficient the carriers' own sign, and leave the Fermi level within 0.5 eV of the gap. At 900 K it is still rising at one of those limits.", "The remaining notes are on the crystal's structure and ground state.", "The crystal lies 8 meV per atom above another structure of this formula, a measured one (COD 9009147) in space group P6_3/mmc."]}, "run_times": {"this_property": ["r²SCAN single point, 2 runs (12 atoms): 7 s (49 k-points) and 28 s (242 k-points) on 4 vCPUs (AMD EPYC).", "r²SCAN single point with band energies, 3 runs (12 atoms, 49 k-points): from 10 s (bands at 14 k-points) to 16 s (bands at 39 k-points) on 4 vCPUs (AMD EPYC), summing to 38 s.", "r²SCAN+SOC single point with band energies, 6 runs (12 atoms, 49 k-points): from 11 s (bands at 5 k-points) to 46 s (bands at 41 k-points) on 16 vCPUs (AMD EPYC), summing to 2.5 min.", "Gaussian-process model of a hybrid's correction to the bands, 3 runs: 1 to 2 s each on 4 vCPUs (AMD EPYC), summing to 4 s.", "HSE06+SOC single point with band energies, 5 runs (12 atoms, 25 k-points, bands at 6 k-points, light settings): 97 s to 2.8 min each on 32 vCPUs (AMD EPYC), summing to 12 min.", "r²SCAN+SOC single point with band energies, 4 runs (12 atoms, 49 k-points): from 70 s (bands at 77 k-points) to 74 s (bands at 76 k-points) on 16 vCPUs (Intel Xeon), summing to 4.8 min.", "BoltzTraP2, band interpolation and Boltzmann transport, 3 runs (12 atoms, 36 bands): from 59 s (230 irreducible k-points) to 3.3 min (414 irreducible k-points) on 4 vCPUs (AMD EPYC), summing to 7.6 min.", "Together these used 8.9 vCPU-hours."]}}